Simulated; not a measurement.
{"formula": "Gd4RhCd", "space_group": "F-43m", "property": "orbital make-up of the electronic states", "method": {"name": "r²SCAN, with Löwdin's projections of the states", "program": "our DFT code", "known_error": "In our tests on 61 crystals, our DFT code and VASP agreed within 0.05 eV on a centre and 1 point on a share nine times in ten, but another choice of orbitals often changes a share by 10 to 60% of itself, and typically moves a centre by 0.1 eV, or by 0.3 for an early metal's d and 0.7 for a metal's p."}, "notes": ["Our DFT code projects the states on free atoms' orbitals, made orthogonal by Löwdin's method, and our own script averages over energy, so counts and shares are approximate.", "A shell's centre is the mean energy of the middle 80% of its filled states, over all its element's atoms, and its marks are the means around their 10% and 90% points. Its count includes its share of the bonds, so a formally empty shell has one too.", "In our tests against measurement (in arXiv:1505.05245 and arXiv:2007.11150), r²SCAN put the d states of Zn and Cd 1.6 to 3.2 eV too high.", "r²SCAN puts Gd's filled 4f states about 3 eV too high, and its empty ones too low.", "Energies are from the Fermi level, and states are counted down to −12 eV, or −17 for Gd 5d and Cd 4d. A shell may have gaps between its marks, so its centre is a mean and needn't be a level. Weight in a distant band can pull a mark far out, and the centre too.", "Densities of states are of both spins, and are converged to about 5%, except beside narrow peaks and in dips. Those at the Fermi level are averaged over about 0.1 eV, so beside a steep edge they take in its tail.", "The rest of the states lies in shells that aren't named, such as most elements' outer s, or in no orbital, as between the atoms. Most metals' empty p shells aren't projected on, so their neighbours' counts and shares take in part of that weight.", "The d shell of Gd is wide enough to take in part of the neighbours' states, so its weight in the filled states and at the Fermi level can be too high.", "These states are calculated without spin–orbit coupling, which would split Gd 4f.", "The remaining notes are on the crystal's structure and ground state.", "r²SCAN can choose the wrong magnetic order in a metal."], "caution": "The crystal's structure or ground state is in some doubt; see the notes after the results.", "values": {"filled_shells": {"Gd 5d": {"electrons_per_atom": 2.2, "centre_eV": -1.51, "lower_mark_eV": -3.3, "upper_mark_eV": -0.3}, "Gd 4f": {"electrons_per_atom": 7.0, "centre_eV": -5.45, "lower_mark_eV": -5.7, "upper_mark_eV": -5.2}, "Rh 4d": {"electrons_per_atom": 8.4, "centre_eV": -2.7, "lower_mark_eV": -3.3, "upper_mark_eV": -1.9}, "Cd 4d": {"electrons_per_atom": 9.9, "centre_eV": -8.83, "lower_mark_eV": -9.2, "upper_mark_eV": -8.5}}, "states_at_the_fermi_level_per_eV_per_atom": 0.55, "mean_states_per_eV_per_atom_in_ranges_from_the_fermi_level": {"−1.5 to 0 eV": 0.78, "−0.3 to 0 eV": 0.74, "0 to 0.3 eV": 0.61, "0 to 1.5 eV": 1.48}, "shares_at_the_fermi_level_percent": {"Gd 5d": 75, "Rh 4d": 4, "Gd 4f": 3, "the rest": 19}, "states_at_the_fermi_level_per_eV_per_atom_of_its_element": {"Gd 5d": 0.61, "Gd 4f": 0.021, "Rh 4d": 0.13, "Cd 4d": 0.01}}, "structure": {"cell": {"a": 13.718}, "sites": [["Gd", "16e", 0.0985, 0.0985, 0.0985], ["Gd", "24f", 0.313, 0, 0], ["Gd", "24g", 0.5599, 0.25, 0.25], ["Rh", "16e", 0.8918, 0.8918, 0.8918], ["Cd", "16e", 0.3296, 0.3296, 0.3296]], "relaxed_in": "r²SCAN", "starting_structure": "a calculated one from the Open Quantum Materials Database"}, "ground_state": {"method": "r²SCAN", "program": "our DFT code", "energy_above_hull_meV_per_atom": 0, "magnetic_order": "ferrimagnetic", "kind_of_order_is_decided_in_this_method": false}, "notes_on_the_results": {"notes": ["Within 1.5 eV of the Fermi level the density of states, per eV and atom and averaged over about 0.1 eV, is highest (7.03) at the upper end of that range. Within 1.5 eV of the Fermi level it is lowest (0.50) at +0.05 eV.", "The remaining notes are on the crystal's structure and ground state.", "The magnetic order is undecided, since the lowest states are too close to rank with confidence.", "In its magnetic order, a distortion strains the crystal by up to 0.6% and shifts atoms by up to 0.05 Å, which is averaged out in the structure that is given."]}, "run_times": {"this_property": ["Our DFT code, r²SCAN single point with density of states (24 atoms, 5×5×5 k-mesh, 9×9×9 k-mesh for the density of states, spin-polarised): 16 min on 16 vCPUs (AMD EPYC)."]}}